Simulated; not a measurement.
{"formula": "Ce3Si2S8Cl", "space_group": "C2/c", "property": "orbital make-up of the electronic states", "method": {"name": "r²SCAN, with Löwdin's projections of the states", "program": "our DFT code", "known_error": "In our tests on 61 crystals, our DFT code and VASP agreed within 0.05 eV on a centre and 1 point on a share nine times in ten, but another choice of orbitals often changes a share by 10 to 60% of itself, and typically moves a centre by 0.1 eV, or by 0.3 for an early metal's d and 0.7 for a metal's p."}, "notes": ["Our DFT code projects the states on free atoms' orbitals, made orthogonal by Löwdin's method, and our own script averages over energy, so counts and shares are approximate.", "A shell's centre is the mean energy of the middle 80% of its filled states, over all its element's atoms, and its marks are the means around their 10% and 90% points. Its count includes its share of the bonds, so a formally empty shell has one too.", "Energies are from the valence-band top, and states are counted down to −12 eV, or −17 for Ce 5d, Si 3p, S 3p and Cl 3p. A shell may have gaps between its marks, so its centre is a mean and needn't be a level. Weight in a distant band can pull a mark far out, and the centre too.", "The shares of the highest filled and the lowest empty state are means over any states that are degenerate with them. Those within 0.3 eV can differ, since a flatter band nearby can outweigh that state.", "The rest of the states lies in shells that aren't named, such as most elements' outer s, or in no orbital, as between the atoms. Most metals' empty p shells aren't projected on, so their neighbours' counts and shares take in part of that weight.", "The d shell of Ce is wide enough to take in part of the neighbours' states, so its weight in the filled states can be too high.", "These states are calculated without spin–orbit coupling, which would split Ce 4f.", "The remaining notes are on the crystal's structure and ground state.", "r²SCAN leaves the 4f electron of trivalent Ce at the Fermi level, which can make an insulator a metal. A partly filled 4f shell has several states in r²SCAN, and a calculation can end in one that is up to 0.1 eV per atom above the lowest.", "r²SCAN can choose the wrong magnetic order, or give one to a crystal that really has none."], "caution": "The crystal's structure or ground state is in some doubt; see the notes after the results.", "structure": {"cell": {"a": 15.672, "b": 7.73, "c": 11.06, "beta": 96.5}, "sites": [["Ce", "4e", 0, 0.1177, 0.25], ["Ce", "8f", 0.1931, 0.3786, 0.6869], ["Si", "8f", 0.1606, 0.0309, 0.0312], ["S", "8f", 0.0656, 0.1555, 0.5549], ["S", "8f", 0.1465, 0.2487, 0.1419], ["S", "8f", 0.1485, 0.0884, 0.8431], ["S", "8f", 0.2155, 0.4264, 0.4155], ["Cl", "4e", 0, 0.4955, 0.25]], "relaxed_in": "r²SCAN", "starting_structure": "a measured one from the Crystallography Open Database"}, "values": {"filled_shells": {"Ce 5d": {"electrons_per_atom": 1.6, "centre_eV": null, "lower_mark_eV": null, "upper_mark_eV": -1.8}, "Ce 4f": {"electrons_per_atom": 1.2, "centre_eV": -0.22, "lower_mark_eV": -2.2, "upper_mark_eV": 0.0}, "Si 3p": {"electrons_per_atom": 2.1, "centre_eV": null, "lower_mark_eV": null, "upper_mark_eV": -3.8}, "S 3p": {"electrons_per_atom": 4.6, "centre_eV": -3.14, "lower_mark_eV": null, "upper_mark_eV": -1.6}, "Cl 3p": {"electrons_per_atom": 5.5, "centre_eV": -3.09, "lower_mark_eV": -4.0, "upper_mark_eV": -2.2}}, "shares_within_0.3_eV_of_the_valence_band_top_percent": {"Ce 4f": 98, "S 3p": 1}, "shares_within_0.3_eV_of_the_conduction_band_bottom_percent": {"Ce 4f": 97, "S 3p": 1, "Ce 5d": 1, "the rest": 1}, "shares_of_the_highest_filled_state_percent": {"Ce 4f": 98, "S 3p": 1}, "shares_of_the_lowest_empty_state_percent": {"Ce 4f": 97, "Ce 5d": 1, "the rest": 1}}, "ground_state": {"method": "r²SCAN", "program": "our DFT code", "energy_above_hull_meV_per_atom": 0, "magnetic_order": "antiferromagnetic", "kind_of_order_is_decided_in_this_method": false}, "notes_on_the_results": {"notes": ["Part of Ce 5d lies far down, among the s bands, which pull its lower mark down to −12.7 eV, and can pull its centre too, which comes out at −4.30 eV, so neither is given as a value.", "Part of Si 3p lies far down, among the s bands, which pull its lower mark down to −13.2 eV, and can pull its centre too, which comes out at −7.69 eV, so neither is given as a value.", "Part of S 3p lies far down, among the s bands, which pull its lower mark down to −5.8 eV, so that isn't given as a value.", "The remaining notes are on the crystal's structure and ground state.", "The magnetic order is undecided, since the lowest states are too close to rank with confidence.", "Beside the open 4f shell of trivalent Ce, the gap in r²SCAN usually opens at the 4f levels, and one of this size was typically a third of HSE06's in our tests."]}, "run_times": {"this_property": ["Our DFT code, r²SCAN single point with density of states (28 atoms, 75 k-points, 320-point k-mesh for the density of states, spin-polarised): 14 min on 16 vCPUs (AMD EPYC)."]}}